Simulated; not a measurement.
{"formula": "La2NiRhGe4", "space_group": "Amm2", "property": "relaxed structure and formation energy", "method": {"name": "r²SCAN", "program": "dft", "known_error": "On alloys and other crystals with few anions or none in our tests, it missed measured formation enthalpies by 0.05 eV per atom and volumes by 1.5% on average. Its competing phases and elements may have used any of our builds. Put on one zero, their energies agreed within 0.13 meV per atom in nine of ten, but about one magnetic run in fifty ended in another state."}, "notes": ["A learned potential took the relaxation's first steps, and DFT finished it. No distortion of lower symmetry was looked for, except any that an order of spins or orbitals brings, so the crystal may be unstable against one.", "The hull is built from a list of measured and predicted phases of these elements, in the same method. Most of those were relaxed by a learned potential and then loosely by DFT, which in a few left the potential's cell as it was.", "In our tests the cohesive energies of 22 transition metals missed by 0.4 eV per atom on average, and a compound carries its elements' errors in proportion.", "The states at the Fermi level are averaged over about 0.1 eV.", "A label such as La1 counts that element's sites, in the structure's order.", "The formation energy is relative to double hcp La, ferromagnetic fcc Ni, fcc Rh and diamond Ge.", "Our list of phases has no other structure of this formula, so none was compared."], "structure": {"cell": {"a": 4.289, "b": 4.363, "c": 17.106}, "sites": [["La", "2a", 0, 0, 0], ["La", "2b", 0.5, 0, 0.2173], ["Ni", "2a", 0, 0, 0.7896], ["Rh", "2b", 0.5, 0, 0.4258], ["Ge", "2a", 0, 0, 0.3542], ["Ge", "2a", 0, 0, 0.6525], ["Ge", "2b", 0.5, 0, 0.5678], ["Ge", "2b", 0.5, 0, 0.854]], "relaxed_in": "r²SCAN", "before_relaxation": {"source": "a calculated one from the Open Quantum Materials Database", "space_group": "Amm2", "cell": {"a": 4.327, "b": 4.367, "c": 17.169}, "sites": [["La", "2a", 0, 0, 0], ["La", "2b", 0.5, 0, 0.2165], ["Ni", "2a", 0, 0, 0.7888], ["Rh", "2b", 0.5, 0, 0.4258], ["Ge", "2a", 0, 0, 0.3533], ["Ge", "2a", 0, 0, 0.652], ["Ge", "2b", 0.5, 0, 0.5681], ["Ge", "2b", 0.5, 0, 0.8532]]}}, "values": {"formation_energy_eV_per_atom": -0.869, "energy_above_hull_meV_per_atom": 1, "cohesive_energy_eV_per_atom": 5.05, "band_gap_eV": 0.0, "states_at_fermi_level_per_eV_per_atom": 0.46, "unenhanced_sommerfeld_coefficient_mJ_per_K2_per_mol_of_atoms": 1.09, "density_g_per_cm3": 7.57, "volume_Å3_per_atom": 20.0, "magnetic_order": "none", "dimensions_of_bonding": 3, "is_polar": true, "nearest_neighbours_Å": {"Ni–Ge": 2.34, "Rh–Ge": 2.43, "La–Ge": 3.17}, "neighbours": {"La1": "10 Ge at 3.27 to 3.40 Å and 4 Rh at 3.31 Å", "La2": "10 Ge at 3.17 to 3.36 Å, 4 Ni at 3.30 Å and 1 Rh at 3.57 Å", "Ni": "5 Ge (1 at 2.34, 2 at 2.41 and 2 at 2.45 Å) and 4 La at 3.30 Å", "Rh": "5 Ge (1 at 2.43, 2 at 2.47 and 2 at 2.50 Å) and 5 La (4 at 3.31 and 1 at 3.57 Å)", "Ge1 and Ge4": "2 Ni at 2.41 to 2.45 Å, 2 Rh at 2.47 to 2.50 Å, 4 Ge at 3.06 Å and 4 La at 3.17 to 3.31 Å", "Ge2": "1 Ni at 2.34 Å, 2 Ge at 2.59 Å and 6 La (4 at 3.25 and 2 at 3.40 Å)", "Ge3": "1 Rh at 2.43 Å, 2 Ge at 2.59 Å and 6 La (4 at 3.27 and 2 at 3.36 Å)"}, "shortest_distances_of_other_pairs_Å": {"Ni–Rh": 3.85}, "lowest_mixture_of_other_formulas": [{"formula": "LaNiGe2", "space_group": "Cmcm", "share_of_atoms": 0.5, "formation_energy_eV_per_atom": -0.809, "structure_is_from": "the Materials Project"}, {"formula": "LaRhGe2", "space_group": "Cmcm", "share_of_atoms": 0.5, "formation_energy_eV_per_atom": -0.931, "structure_is_from": "the Materials Project"}], "energy_above_that_mixture_meV_per_atom": 1}, "notes_on_the_results": {"notes": ["The relaxed crystal is itself among the listed phases, one from OQMD.", "No lower state came from starting with parallel or opposed spins."]}, "run_times": {"relaxation_and_ground_state": ["The learned potential PET-OMat, first guess at the structure, which DFT may not use (8 atoms): 10 s on 4 vCPUs (AMD EPYC).", "r²SCAN single point, 8 runs (8 atoms): from 15 s (196 k-points, light settings) to 33 s (196 k-points, spin-polarised, light settings) on 4 vCPUs (AMD EPYC), summing to 3.0 min.", "r²SCAN single point, 4 runs (16 atoms, spin-polarised, light settings): from 20 s (108 k-points) to 27 s (98 k-points) on 16 vCPUs (AMD EPYC), summing to 93 s.", "r²SCAN relaxation, 2 runs (8 atoms): 15 s (512 k-points, 4 steps) and 16 s (280 k-points, 5 steps) on 16 vCPUs (AMD EPYC).", "r²SCAN single point with band energies (8 atoms, 270 k-points, bands at 236 k-points): 13 s on 16 vCPUs (AMD EPYC).", "Together these used 49 vCPU-minutes."]}}